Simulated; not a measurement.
{"formula": "KGaSnSe4", "space_group": "I222", "property": "relaxed structure and ground state", "method": {"name": "BLYP", "program": "dft", "in_general": "The crystal is relaxed with density functional theory in a plane-wave PAW code, using BLYP, a GGA functional, with spin. DFT starts from a learned potential's guess (PET-MAD or PET-OMat) where that lies near the starting structure, and from the starting structure too where the guess goes far. A few collinear magnetic orders are tried wherever a moment survives, and the relaxation keeps the starting symmetry unless such an order lowers it. All this is at 0 K, for perfectly ordered crystals, without zero-point energy, spin–orbit coupling, a Hubbard U or long-range dispersion forces.", "caveats": ["The real crystal is tetragonal, of the TlSe type, with Ga and Sn mixed on one site and half its K sites empty. This is an ordered model of it, in I222."]}, "values": {"volume_Å3_per_atom": 37.61, "density_g_per_cm3": 3.43, "formation_energy_eV_per_atom": -0.729, "band_gap_eV": 1.61, "least_direct_gap_eV": 1.61, "magnetic_order": "none"}, "structure": {"cell": {"a": 6.684, "b": 8.938, "c": 8.814}, "sites": [["K", "2a", 0, 0, 0], ["Ga", "2c", 0, 0, 0.5], ["Sn", "2d", 0, 0.5, 0], ["Se", "8k", 0.2378, 0.154, 0.6523]], "relaxed_in": "BLYP", "starting_structure": "a guess, made by ordering the partly filled sites of an entry of the Crystallography Open Database", "before_relaxation": {"space_group": "I222", "cell": {"a": 6.403, "b": 8.186, "c": 8.186}, "sites": [["K", "2a", 0, 0, 0], ["Ga", "2c", 0, 0, 0.5], ["Sn", "2d", 0, 0.5, 0], ["Se", "8k", 0.235, 0.1625, 0.6625]]}}, "notes_on_the_results": {"notes": ["Relaxed KGaSnSe₄: space group I222, 7 atoms in the primitive cell, 37.61 Å³ per atom, 3.43 g/cm³", "Neighbours: K has 8 Se (4 at 3.72 and 4 at 3.80 Å). Ga has 4 Se at 2.49 Å [GaSe₄ tetrahedron, angles 101 to 115°]. Sn has 4 Se at 2.60 Å [SnSe₄ tetrahedron, angles 95 to 118°]. Se has 1 Ga at 2.49 Å, 1 Sn at 2.60 Å (Ga–Se–Sn 82°) and 2 K at 3.72 and 3.80 Å. The shortest Ga–Sn distance is 3.34 Å.", "Formation energy: −0.729 eV per atom, from bcc K (space group Im-3m), α-Ga (space group Cmce), grey Sn (space group Fd-3m) and trigonal Se (space group P3_121).", "Magnetism: no moments survive from a start with parallel spins.", "Band gap (BLYP): 1.61 eV, direct, at the zone-boundary point k = (0, 1, 0). Here k is in the reciprocal axes of the conventional cell."]}, "run_times": {"this_calculation": ["The learned potential PET-MAD, first guess at the structure, which DFT may not use (7 atoms): 12 s on 4 vCPUs (AMD EPYC).", "BLYP single point (7 atoms, 45 k-points, spin-polarised): 7 s on 4 vCPUs (AMD EPYC).", "BLYP relaxation, 3 runs (7 atoms): from 10 s (45 k-points, 6 steps) to 20 s (192 k-points, 4 steps) on 4 vCPUs (AMD EPYC), summing to 44 s.", "BLYP single point with band energies, 2 runs (7 atoms, 32 k-points): 5 s (bands at 4 k-points) and 10 s (bands at 52 k-points) on 4 vCPUs (AMD EPYC).", "Together these used 5.2 vCPU-minutes."]}}